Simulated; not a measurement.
{"formula": "Ca2VO4", "space_group": "Pbam", "property": "surface energy and band edges", "of": {"face": "(2 0 1)", "termination": "Ca, with O at 0.20 Å beneath it as cut"}, "method": {"name": "r²SCAN+U (U = 1 eV on V) on a slab, with HSE06 for the band edges that are marked so", "program": "dft", "known_error": "Magnets with a gap are untested, and on ten faces of other crystals ionisation energies were on average 0.8 eV too low in r²SCAN and 0.4 eV off in HSE06, and up to 1.7 and 1.1 too low. No slab in those tests had a U."}, "notes": ["The slab was started in the crystal's magnetic order, and no other was tried at the face.", "The band edges are the crystal's own, and leave out the face's states in the gap.", "The moments are sizes, for each element's outermost atoms, however deep those lie. Each is within a sphere whose radius is about 0.4 of its atom's shortest bond, so a change in that bond at the face changes the value by that alone.", "The cut breaks 15.3 Ca–O (2.32 to 2.38 Å) and 5.1 V–O (2.06 Å) bonds per nm², for the two new faces together.", "In the slab's middle, the orbitals that have a U started from the crystal's own filling. Near its faces they went on from a thinner slab's, which had started from that too. The free atoms were slightly shaken. The outer ions' other fillings weren't searched, and one may lie lower.", "The slab is bare and stoichiometric. A learned potential (PET-OMat) chose its cut and starting positions, from which r²SCAN+U relaxed it, with its middle held. A reconstruction may have been missed.", "The remaining notes are on the crystal's structure and ground state.", "r²SCAN+U can choose the wrong magnetic order, or give one to a crystal that really has none.", "A U can give moments to a compound with one d electron that really has none, as it does the metal SrVO₃, and VO₂, whose ions really pair."], "caution": "Some of these results are doubtful; see the notes after them.", "structure": {"cell": {"a": 5.657, "b": 9.229, "c": 3.188}, "sites": [["Ca", "4g", 0.0807, 0.3203, 0], ["V", "2b", 0, 0, 0.5], ["O", "4g", 0.2173, 0.0499, 0], ["O", "4h", 0.1223, 0.8149, 0.5]], "relaxed_in": "r²SCAN+U (U = 1 eV on V)", "starting_structure": "a calculated one from the Open Quantum Materials Database", "slab": {"atoms": 112, "thickness_A": 16.9, "surface_cell": {"a": 8.52, "b": 9.23, "gamma": 90.0}}}, "values": {"surface_energy_J_per_m2": 0.7, "ionisation_energy_eV": 3.38, "electron_affinity_eV": 1.81, "ionisation_energy_hse06_eV": 4.37, "electron_affinity_hse06_eV": 1.22, "gap_at_face_eV": 0.93, "filled_surface_states_above_valence_top_eV": 0.65, "tensile_surface_stress_averaged_over_directions_N_per_m": 0.7, "outer_atoms_move_out_from_slab_middle_A": {"Ca": -0.08}, "moment_within_spheres_of_topmost_atoms_μB": {"V": 0.75}, "their_moment_within_spheres_in_the_crystal_μB": {"V": 0.8}}, "ground_state": {"method": "r²SCAN+U", "program": "dft", "energy_above_hull_meV_per_atom": 24, "magnetic_order": "ferromagnetic", "kind_of_order_is_decided_in_this_method": false}, "notes_on_the_results": {"notes": ["In HSE06 the crystal and the slab may have their open shells in different states, so its band edges are less sure.", "The remaining notes are on the crystal's structure and ground state.", "Another structure of this formula, one built by analogy with a form of Ca₂MnO₄, in space group I4_1/acd, lies 12 meV per atom below the crystal.", "The magnetic order is undecided, since the lowest states are too close to rank with confidence."]}, "run_times": {"this_property": ["The learned potential PET-OMat, first guess at the structure, which DFT may not use (14 atoms): 21 s on 4 vCPUs (AMD EPYC).", "The learned potential PET-OMat, screening and relaxations of candidate slabs, 3 runs (at most 96 atoms): from 45 s (1 face) to 7.1 min (14 faces) on 16 vCPUs (AMD EPYC), summing to 8.6 min.", "r²SCAN+U relaxation in a fixed cell, 10 runs (spin-polarised): from 20 s (14 atoms, 84 k-points, 6 steps) to 8.0 min (84 atoms, 12 k-points, cell with vacuum, 8 steps) on 16 vCPUs (AMD EPYC), summing to 21 min.", "r²SCAN+U single point, 4 runs (14 atoms, spin-polarised): from 11 s (84 k-points) to 46 s (195 k-points) on 4 vCPUs (AMD EPYC), summing to 92 s.", "r²SCAN+U single point, 9 runs (spin-polarised, cell with vacuum): from 20 s (28 atoms, 12 k-points) to 4.2 min (112 atoms, 9 k-points) on 16 vCPUs (AMD EPYC), summing to 15 min.", "r²SCAN+U single point with band energies, 3 runs (spin-polarised, cell with vacuum): from 4.0 min (42 atoms, 28 k-points, bands at 53 k-points) to 8.1 min (112 atoms, 9 k-points, bands at 17 k-points) on 16 vCPUs (AMD EPYC), summing to 18 min.", "r²SCAN+U single point with band energies (14 atoms, 48 k-points, bands at 1 k-point, spin-polarised): 13 s on 4 vCPUs (AMD EPYC).", "HSE06 single point with band energies (14 atoms, 48 k-points, bands at 1 k-point, spin-polarised): 43 s on 16 vCPUs (AMD EPYC).", "HSE06 single point (70 atoms, 4 k-points, spin-polarised, cell with vacuum): 64 min on 32 vCPUs (AMD EPYC).", "HSE06 single point, 2 runs (spin-polarised, cell with vacuum): 10 min (28 atoms, 12 k-points) and 90 min (56 atoms, 6 k-points) on 16 vCPUs (AMD EPYC).", "Together these used 78 vCPU-hours.", "These runs were for 3 cuts of its faces together."]}}